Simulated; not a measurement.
{"formula": "Rb3UF8", "space_group": "I4/mmm", "property": "refractive index and optical absorption", "method": {"name": "r²SCAN+U by independent particles, moved to HSE06's gap, without excitons, local fields, phonons or spin–orbit coupling", "program": "dft", "known_error": "We have no test on magnets, and in our tests on 54 other crystals with direct gaps over 1.2 eV, it missed the refractive index measured below the gap by 3% on average."}, "notes": ["In a magnet one shift for all transitions is crude, and those within an ion's own shell, which colour many such crystals, are missing. With uranium, spin–orbit coupling could lower the edge by anything from almost nothing to about 1.2 eV, and no value from this spectrum is corrected for that. If p, d or f levels of uranium form a band edge, spin–orbit coupling mixes them, which can brighten a weak or forbidden transition, though not one that parity forbids. r²SCAN+U misplaces the f levels of uranium, so the transitions from or to them are unreliable.", "Spin–orbit coupling, which is left out, splits a partly filled f shell, and may change the gap and this spectrum markedly.", "The onsets share the error of HSE06's gap. We have no test on such magnets, and in our tests on four magnetic dioxides of actinides HSE06 missed the measured gap by 0.3 eV on average.", "The remaining notes are on the crystal's structure and ground state.", "The ground state's moments on uranium are the spins alone, without the orbital moments that spin–orbit coupling brings. The real moments on uranium, and their order, may be quite different, or they may vanish.", "In our tests on UO₂, CeO₂ and CeF₃, the gap in r²SCAN+U was about 1 to 3 eV too narrow (against the measured gaps in Chen and Kaltsoyannis, J. Phys. Chem. C 126, 11426, 2022; Lukens et al., Chemical Science, 2023; and Itoh et al., Journal of Luminescence, 2009).", "With spin–orbit coupling a gap in r²SCAN+U is usually too narrow, so it needn't be nearer the real one than the gap without.", "r²SCAN+U can choose the wrong magnetic order, or give one to a crystal that really has none."], "caution": "Some of these results are doubtful; see the notes after them.", "structure": {"cell": {"a": 6.163, "c": 12.165}, "sites": [["Rb", "2a", 0, 0, 0], ["Rb", "4d", 0, 0.5, 0.25], ["U", "2b", 0, 0, 0.5], ["F", "16m", 0.2062, 0.2062, 0.3952]], "relaxed_in": "r²SCAN+U (U = 1 eV on uranium)", "starting_structure": "a calculated one from the Alexandria database"}, "values": {"refractive_index_at_long_wavelengths": 1.49, "electronic_permittivity": 2.23, "refractive_index_at_589_nm": 1.51, "refractive_index_at_589_nm_by_polarisation": {"across c": 1.51, "along c": 1.5}, "birefringence_at_long_wavelengths": 0.009, "birefringence_at_589_nm": 0.01, "abbe_number": 54, "onset_of_direct_absorption_at_1_per_μm_eV": 5.69, "onset_above_band_gap_eV": 2.29, "onset_of_direct_absorption_at_10_per_μm_eV": 5.73, "direct_absorption_at_589_nm_per_μm": 0, "efficiency_of_an_ideal_solar_cell_0.5_μm_thick_by_direct_absorption_percent": 0.0}, "ground_state": {"method": "r²SCAN+U", "program": "dft", "energy_above_hull_meV_per_atom": 0, "magnetic_order": "ferromagnetic", "kind_of_order_is_decided_in_this_method": false}, "notes_on_the_results": {"notes": ["Every transition is moved up by 1.68 eV, which makes the least direct gap 3.40 eV, as in HSE06. That is also its band gap.", "The transition across r²SCAN+U's least direct gap, at Γ, is forbidden or nearly so: its Kane energy 2|p|²/m is under 0.01 eV. No transition at that point up to 3.0 eV higher has a mean Kane energy of 1 eV.", "Direct absorption that is under 1 per μm, but can still matter in a thick piece, begins at the least direct gap of 3.40 eV.", "The polarisations' onsets lie close together: their spread, from where one reaches 1 per μm to where all do, is 0.02 eV.", "Up to 10 eV, the mean ε₂, smoothed by 0.1 eV, has 7 peaks, of which the lowest in energy and the most prominent are 0.52 at 5.8 eV, 1.7 at 6.9 eV, 1.7 at 8.4 eV and 2.2 at 9.6 eV.", "The order of its spins splits polarisations that the given structure makes alike, so the spread of the onsets is unsure, and the birefringence may owe something to that order.", "The remaining notes are on the crystal's structure and ground state.", "The magnetic order is undecided, since the lowest states are too close to rank with confidence."]}, "run_times": {"this_property": ["HSE06 single point with band energies, 2 runs (12 atoms, 32 k-points, bands at 6 k-points, spin-polarised): 2.0 to 2.1 min each on 16 vCPUs (Intel Xeon).", "PBEsol+U single point, 2 runs (12 atoms, 16 k-points, spin-polarised): 5 s each on 4 vCPUs (AMD EPYC).", "PBEsol+U search for the lowest filling of the orbitals (12 atoms, 16 k-points, spin-polarised, light settings): 26 s on 4 vCPUs (Intel Xeon).", "r²SCAN+U single point with independent-particle optics, 2 runs (12 atoms, 6×6×6 k-mesh, spin-polarised): 33 s (1 k-point for the optics, 32 empty bands) and 3.9 min (58 empty bands, k·p interpolation between the k-points) on 16 vCPUs (Intel Xeon).", "Together these used 2.3 vCPU-hours."]}}